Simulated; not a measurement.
{"formula": "Ba(O2)2", "space_group": "C2/c", "property": "plasma frequency and Fermi velocity", "method": {"name": "r²SCAN", "program": "The DFT code and BoltzTraP2 26.3.1", "known_error": "In our tests on 28 metals, its plasma frequencies missed the measured ones by 13% in the median and were mostly too high, most of all in the magnets Fe and FeSn, at 1.7 and 2.6 times the measured."}, "notes": ["BoltzTraP2 interpolated the bands from 1060 irreducible k-points. The sums over the Fermi surface are at 300 K, without spin–orbit coupling. The plasma frequency is Drude's, unscreened. All electrons are taken to have one mean free path λ, which isn't calculated. Correlations that make electrons heavier are left out.", "These are the figures of the magnetic order that is given, and can change much with that order.", "The remaining notes are on the crystal's structure and ground state.", "r²SCAN can give a metal moments that are too large, or that the real one lacks, and can choose the wrong order."], "caution": "The crystal's structure or ground state is in some doubt; see the notes after the results.", "values": {"plasma_frequency_eV": 1.31, "rms_fermi_velocity_1e5_m_per_s": 1.63, "resistivity_times_mean_free_path_1e-16_ohm_m2": 50.6, "lowest_plasma_frequency_eV": 0.94, "highest_plasma_frequency_eV": 1.82, "resistivity_times_mean_free_path_along_best_axis_1e-16_ohm_m2": 27.9, "resistivity_times_mean_free_path_along_worst_axis_1e-16_ohm_m2": 92.1, "spin_polarisation_of_current_percent": -100}, "structure": {"cell": {"a": 5.11, "b": 8.391, "c": 6.743, "beta": 91.84}, "sites": [["Ba", "4e", 0, 0.149, 0.25], ["O", "8f", 0.0636, 0.1685, 0.6617], ["O", "8f", 0.0909, 0.4587, 0.042]], "relaxed_in": "r²SCAN", "starting_structure": "a calculated one from the Alexandria database"}, "ground_state": {"method": "r²SCAN", "program": "dft", "energy_above_hull_meV_per_atom": 58, "magnetic_order": "ferromagnetic", "kind_of_order_is_decided_in_this_method": false}, "notes_on_the_results": {"notes": ["The plasma frequency is 1.82 eV at 40° from the normal to the bc plane, 0.97 at 40° from c and 0.94 along b, with a root mean square of 1.31.", "The resistivity times λ is 27.9 × 10⁻¹⁶ Ω m² at 37° from the normal to the bc plane, 79.8 at 37° from c and 92.1 along b, with a harmonic mean of 50.6.", "The mean plasma frequency is 0.00 eV for the majority spin and 1.31 eV for the minority spin, which add in squares. In these sums the two spins have 0.00 and 0.36 states per eV and atom. With one relaxation time, the current's spin polarisation is 100%, in favour of the minority spin.", "The remaining notes are on the crystal's structure and ground state.", "The magnetic order is undecided, since the lowest states are too close to rank with confidence.", "The crystal's O₂ or O₃ groups have unpaired electrons, which r²SCAN spreads into a band. The superoxides of K, Rb and Cs are really insulators (Kováčik et al., 2012, arXiv:1206.1423), and this crystal may well be one too."]}, "run_times": {"this_property": ["r²SCAN single point with band energies, 5 runs (10 atoms, 600 k-points, spin-polarised): from 28 s (bands at 161 k-points) to 85 s (bands at 398 k-points) on 16 vCPUs, summing to 4.3 min.", "BoltzTraP2, band interpolation and Boltzmann transport, 3 runs (10 atoms, 8 bands): from 4 s (161 irreducible k-points) to 8 s (1,060 irreducible k-points) on 4 vCPUs (Intel Xeon), summing to 16 s.", "Together these used 70 vCPU-minutes."]}}